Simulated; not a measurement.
{"formula": "LiZr2(AsO4)3", "space_group": "R-3c", "property": "large polarons", "method": {"name": "r²SCAN, by Fröhlich's model and Feynman's solution of it, from the band masses, the Born charges and the vibrations at Γ", "program": "dft", "known_error": "In our tests on six simple semiconductors and halides, the electrons' coupling lay within 20% of the value that follows from measurements in five (listed by Devreese, arXiv:cond-mat/0004497) and was half of it in CuCl (whose measured phonon we took from memory), and holes, edges of d or f bands and compounds of Pb, Bi or Po weren't tested."}, "notes": ["The remaining notes are on the crystal's structure and ground state.", "A real form can lie above another if it is made at high pressure or temperature. DFT can also misrank two forms, as r²SCAN puts rutile above anatase, and hcp Co above bcc.", "The gap in r²SCAN is typically 20 to 30% too narrow, by our tests."], "caution": "The crystal's structure or ground state is in some doubt; see the notes after the results.", "values": {"electron_frohlich_coupling": null, "electron_polaron_binding_meV": null, "electron_polaron_mass_m_e": null, "hole_frohlich_coupling": null, "hole_polaron_binding_meV": null, "hole_polaron_mass_m_e": null, "mean_longitudinal_polar_phonon_meV": null}, "structure": {"cell": {"a": 9.205, "c": 22.167}, "sites": [["Li", "6b", 0, 0, 0], ["Zr", "12c", 0, 0, 0.1404], ["As", "18e", 0.2947, 0, 0.25], ["O", "36f", 0.0038, 0.1902, 0.3113], ["O", "36f", 0.0186, 0.1809, 0.9229]], "relaxed_in": "r²SCAN", "starting_structure": "a calculated one from the Materials Project"}, "ground_state": {"method": "r²SCAN", "program": "dft", "energy_above_hull_meV_per_atom": 16, "magnetic_order": "none"}, "notes_on_the_results": {"notes": ["A vibration at Γ is imaginary, at 90i cm⁻¹, so the crystal would distort. That vibration's kinetic energy is 83% Li. The model can't be solved with that vibration. ε∞, which doesn't depend on the vibrations, is 3.08.", "The remaining notes are on the crystal's structure and ground state.", "The crystal lies 16 meV per atom above another structure of this formula, one from the Materials Project in space group P2_1/c."]}, "run_times": {"this_property": ["r²SCAN DFPT Γ-point phonons, permittivity and Born charges with their ground state (36 atoms, 16 k-points, further k-points of its own for the field's response): 97 s on 16 vCPUs (Intel Xeon).", "r²SCAN single point with band energies (36 atoms, 16 k-points, bands at 56 k-points): 27 s on 16 vCPUs (Intel Xeon).", "Together these used 33 vCPU-minutes."]}}